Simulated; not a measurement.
{"formula": "Cu2ZnGeTe3S", "space_group": "Cm", "property": "Bader charges", "method": {"name": "r²SCAN+rVV10, with Bader's analysis of the density", "program": "our DFT code", "known_error": "In our tests on over 100 crystals, our DFT code's and VASP's mean charges of an element differed by 0.01 e in the median, and by about 0.3 e at most, in perchlorates, where our DFT code's match a calculation with all the electrons."}, "notes": ["A Bader charge is not an oxidation state: in a salt it's usually smaller, and in an alloy it also counts how the atoms share the space.", "Our own script averages the atoms' charges, and gives any maximum of the density on a bond between two like atoms of a non-metal or metalloid to those atoms.", "Electrons between the atoms, as in an electride, count as an atom's unless the density has a maximum there.", "The values leave out spin–orbit coupling.", "The remaining notes are on the crystal's structure and ground state.", "r²SCAN+rVV10 puts Cu's and Ag's filled d levels too high, so such a compound's gap is typically 0.6 to 1.1 eV too narrow, and can close."], "values": {"mean_charges_e": {"Cu": 0.3, "Zn": 0.67, "Ge": 0.63, "Te": -0.35, "S": -0.83}, "mean_basin_volumes_Å3": {"Cu": 15.8, "Zn": 16.1, "Ge": 19.1, "Te": 34.6, "S": 24.7}}, "structure": {"cell": {"a": 8.185, "b": 8.263, "c": 7.051, "beta": 124.96}, "sites": [["Cu", "4b", 0, 0.2235, 0], ["Zn", "2a", 0.4655, 0, 0.4591], ["Ge", "2a", 0.0059, 0, 0.4673], ["Te", "2a", 0.613, 0, 0.2034], ["Te", "4b", 0.1221, 0.2503, 0.7407], ["S", "2a", 0.112, 0, 0.2246]], "relaxed_in": "r²SCAN+rVV10", "starting_structure": "a calculated one from the Open Quantum Materials Database"}, "ground_state": {"method": "r²SCAN+rVV10", "program": "our DFT code", "energy_above_hull_meV_per_atom": 61, "magnetic_order": "none"}, "run_times": {"this_property": ["Our DFT code, r²SCAN+rVV10 single point with Bader charges (8 atoms, 432 k-points): 24 s on 16 vCPUs (AMD EPYC)."]}}